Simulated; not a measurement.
{"formula": "TlZnF6", "space_group": "R-3", "property": "relaxed structure and formation energy", "method": {"name": "r²SCAN", "program": "our DFT code", "known_error": "On oxides and halides in our tests, it missed measured formation enthalpies by 0.07 eV per atom and volumes by 1% on average. Its competing phases and elements may have used any of our builds. Put on one zero, their energies agreed within 0.13 meV per atom in nine of ten, but about one magnetic run in fifty ended in another state."}, "notes": ["A learned potential took the relaxation's first steps, and DFT finished it. No distortion of lower symmetry was looked for, except any that an order of spins or orbitals brings, so the crystal may be unstable against one.", "The values with spin–orbit coupling rest on a further run, with no atom moved and the spins started along c. All the others leave it out. In our tests on six compounds, our DFT code and VASP differed by 0.01 eV per atom on average in the coupling's effect on the formation energy.", "The hull is built from a list of measured and predicted phases of these elements, in the same method. Most of those were relaxed by a learned potential and then loosely by DFT, which in a few left the potential's cell as it was.", "Without spin–orbit coupling, which lowers free atoms of Tl, Pb, Bi and Po, the cohesive energy is too high.", "The states at the Fermi level are averaged over about 0.1 eV.", "The formation energy is relative to hcp Tl, hcp Zn and F₂ molecules.", "Our list of phases has no other structure of this formula, so none was compared.", "Without a U, r²SCAN can turn an insulating oxide or halide with moments into a metal.", "r²SCAN can give a metal moments that are too large, or that the real one lacks, and can choose the wrong order."], "caution": "Some of these results are doubtful; see the notes after them.", "values": {"formation_energy_eV_per_atom": -1.902, "energy_above_hull_meV_per_atom": 79, "cohesive_energy_eV_per_atom": 3.01, "band_gap_eV": 0.0, "states_at_fermi_level_per_eV_per_atom": 0.35, "unenhanced_sommerfeld_coefficient_mJ_per_K2_per_mol_of_atoms": 0.82, "density_g_per_cm3": 5.79, "volume_Å3_per_atom": 13.75, "magnetic_order": "ferromagnetic", "kind_of_order_is_decided_in_this_method": true, "net_moment_μB_per_formula_unit": 1.0, "formation_energy_with_spin_orbit_eV_per_atom": -1.887, "band_gap_with_spin_orbit_eV": 0.0, "states_at_fermi_level_with_spin_orbit_per_eV_per_atom": 0.34, "dimensions_of_bonding": 3, "is_polar": false, "nearest_neighbours_Å": {"Zn–F": 1.93, "Tl–F": 2.15}, "neighbours": {"Tl": "6 F at 2.15 Å [TlF₆ octahedron]", "Zn": "6 F at 1.93 Å [ZnF₆ octahedron]", "F": "1 Zn at 1.93 Å and 1 Tl at 2.15 Å (Zn–F–Tl 138°)"}, "shortest_distances_of_other_pairs_Å": {"Tl–Zn": 3.82}, "lowest_mixture_of_other_formulas": [{"formula": "TlF3", "space_group": "Pnma", "share_of_atoms": 0.5, "formation_energy_eV_per_atom": -2.006, "structure_is_from": "the Materials Project"}, {"formula": "ZnF2", "space_group": "P4_2/mnm", "share_of_atoms": 0.375, "formation_energy_eV_per_atom": -2.591, "structure_is_from": "the Materials Project"}, {"formula": "F2", "space_group": "C2/c", "share_of_atoms": 0.125, "formation_energy_eV_per_atom": -0.048, "structure_is_from": "the Materials Project"}], "energy_above_that_mixture_meV_per_atom": 79}, "structure": {"cell": {"a": 5.172, "c": 14.249}, "sites": [["Tl", "3a", 0, 0, 0], ["Zn", "3b", 0, 0, 0.5], ["F", "18f", 0.022, 0.3704, 0.2457]], "relaxed_in": "r²SCAN", "before_relaxation": {"source": "a calculated one from the Alexandria database", "space_group": "R-3", "cell": {"a": 5.306, "c": 14.482}, "sites": [["Tl", "3a", 0, 0, 0], ["Zn", "3b", 0, 0, 0.5], ["F", "18f", 0.0199, 0.3745, 0.2461]]}}, "notes_on_the_results": {"notes": ["Through its 6 F, Tl shares corners with 6 Zn. Through its 6 F, Zn shares corners with 6 Tl.", "The Zn ions lie on a symmetry axis and, by a rough count from the net moment, may have their d level partly filled. Uniform strains that split it led to no clearly lower state, but no run started from a Jahn–Teller distortion that alternates from ion to ion. So r²SCAN could have missed a gap that needs such a distortion, or an order of the orbitals or charges."]}, "run_times": {"relaxation_and_ground_state": ["The learned potential PET-MAD, first guess at the structure, which DFT may not use (8 atoms): 13 s on 4 vCPUs (Intel Xeon).", "Our DFT code, r²SCAN single point, 9 runs: from 7 s (8 atoms, 98 k-points, spin-polarised) to 15 s (16 atoms, 98 k-points, spin-polarised, light settings) on 4 vCPUs (Intel Xeon), summing to 94 s.", "Our DFT code, r²SCAN single point, 7 runs (spin-polarised): from 7 s (16 atoms, 100 k-points, light settings) to 90 s (32 atoms, 256 k-points) on 16 vCPUs (Intel Xeon), summing to 3.6 min.", "Our DFT code, r²SCAN relaxation (8 atoms, 432 k-points, spin-polarised, 7 steps): 13 s on 16 vCPUs (Intel Xeon).", "Our DFT code, r²SCAN single point with band energies, 2 runs (8 atoms, 1,024 k-points, spin-polarised): 6 s (bands at 12 k-points) and 14 s (bands at 350 k-points) on 16 vCPUs.", "Our DFT code, r²SCAN single point with density of states (8 atoms, 196 k-points, 1,568-point k-mesh for the density of states, spin-polarised): 11 s on 16 vCPUs (Intel Xeon).", "Our DFT code, r²SCAN+SOC single point with density of states (8 atoms, 196 k-points, 1,568-point k-mesh for the density of states): 21 s on 16 vCPUs (Intel Xeon).", "Together these used 82 vCPU-minutes."]}}